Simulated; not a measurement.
{"formula": "BaAl2O(BO3)2", "space_group": "R32", "property": "relaxed structure and formation energy", "method": {"name": "r²SCAN", "program": "dft", "known_error": "On oxides and halides in our tests, it missed measured formation enthalpies by 0.07 eV per atom and volumes by 1% on average. Its competing phases and elements may have used any of our builds. Put on one zero, their energies agreed within 0.13 meV per atom in nine of ten, but about one magnetic run in fifty ended in another state."}, "notes": ["A learned potential took the relaxation's first steps, and DFT finished it. No distortion of lower symmetry was looked for, except any that an order of spins or orbitals brings, so the crystal may be unstable against one.", "The hull is built from a list of measured and predicted phases of these elements, in the same method. Most of those were relaxed by a learned potential and then loosely by DFT, which in a few left the potential's cell as it was.", "A label such as O1 counts that element's sites, in the structure's order.", "The formation energy is relative to bcc Ba, fcc Al, α-rhombohedral B and O₂ molecules.", "Our list of phases has no other structure of this formula, so none was compared.", "The gap in r²SCAN is typically 20 to 30% too narrow, by our tests."], "structure": {"cell": {"a": 5.022, "c": 24.519}, "sites": [["Ba", "3a", 0, 0, 0], ["Al", "6c", 0, 0, 0.4315], ["B", "6c", 0, 0, 0.2632], ["O", "3b", 0, 0, 0.5], ["O", "18f", 0.0269, 0.5748, 0.9328]], "relaxed_in": "r²SCAN", "before_relaxation": {"source": "a calculated one from the Materials Project", "space_group": "R32", "cell": {"a": 5.054, "c": 24.936}, "sites": [["Ba", "3a", 0, 0, 0], ["Al", "6c", 0, 0, 0.4322], ["B", "6c", 0, 0, 0.2622], ["O", "3b", 0, 0, 0.5], ["O", "18f", 0.0276, 0.5795, 0.9318]]}}, "values": {"formation_energy_eV_per_atom": -3.06, "energy_above_hull_meV_per_atom": 18, "cohesive_energy_eV_per_atom": 6.52, "band_gap_eV": 5.27, "gap_is_direct": false, "least_direct_gap_eV": 5.32, "density_g_per_cm3": 3.02, "volume_Å3_per_atom": 14.88, "magnetic_order": "none", "dimensions_of_bonding": 3, "is_polar": false, "nearest_neighbours_Å": {"B–O": 1.37, "Al–O": 1.68, "Ba–O": 2.75}, "neighbours": {"Ba": "12 O (6 at 2.75 and 6 at 3.27 Å)", "Al": "4 O (1 at 1.68 and 3 at 1.77 Å) [AlO₄ tetrahedron, angles 103 to 115°]", "B": "3 O at 1.37 Å", "O1": "2 Al at 1.68 Å (180° apart)", "O2": "1 B at 1.37 Å, 1 Al at 1.77 Å (B–O–Al 143°) and 2 Ba at 2.75 and 3.27 Å"}, "shortest_distances_of_other_pairs_Å": {"Al–Al": 3.36, "Ba–B": 3.37, "Ba–Al": 3.77}, "lowest_mixture_of_other_formulas": [{"formula": "Ba6Al4(B6O13)(B6O14)(BO3)2", "space_group": "P-1", "share_of_atoms": 0.679, "formation_energy_eV_per_atom": -2.962}, {"formula": "Ba7Al64O103", "space_group": "P-62m", "share_of_atoms": 0.296, "formation_energy_eV_per_atom": -3.324, "structure_is_from": "the Materials Project"}, {"formula": "Al2O3", "space_group": "R-3c", "share_of_atoms": 0.025, "formation_energy_eV_per_atom": -3.308, "structure_is_from": "the Materials Project"}], "energy_above_that_mixture_meV_per_atom": 18}, "measured": ["The measured electronic permittivity is 2.3, along c, at the longest wavelength measured, from the refractive index (assessed by Wang, Bulletin of Materials Science, 2003).", "The measured electronic permittivity is 2.46, in the basal plane, at the longest wavelength measured, from the refractive index (assessed by Wang, Bulletin of Materials Science, 2003).", "Measured: optical gap 6.19 eV."], "notes_on_the_results": {"notes": ["Through its 12 O, Ba shares edges with 6 Ba, 6 Al and 6 B. Through its 4 O, Al shares edges with 3 Ba, and corners with 1 Al (Al–O–Al 180°) and 3 B. Through its 3 O, B shares edges with 3 Ba, and corners with 3 Al.", "The relaxed crystal is itself among the listed phases, one from the Materials Project, and the Materials Project or the COD lists a sample in its space group.", "No moments survive from a start with parallel spins.", "The band gap is indirect, from a point near k = (0.19, 0, 0.15) to Γ. At their nearest, the two edges' k-points lie 0.27 Å⁻¹ apart. The least direct gap lies at Γ. Here k is in the reciprocal axes of the conventional cell."]}, "run_times": {"relaxation_and_ground_state": ["r²SCAN single point, 2 runs (12 atoms): 11 s (64 k-points, spin-polarised) and 15 s (256 k-points) on 4 vCPUs (AMD EPYC).", "r²SCAN relaxation (12 atoms, 64 k-points, 6 steps): 9 s on 4 vCPUs (AMD EPYC).", "r²SCAN single point with band energies, 2 runs (12 atoms, 64 k-points): 10 s (bands at 35 k-points) and 10 s (bands at 20 k-points) on 4 vCPUs (AMD EPYC).", "Together these used 3.7 vCPU-minutes."]}}